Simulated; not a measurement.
{"formula": "PdSiSe3", "space_group": "C2/m", "property": "phonon spectrum", "method": {"name": "harmonic phonons by finite displacements in r²SCAN+rVV10", "program": "The DFT code for the forces and phonopy 4.13 for the interpolation, with our own scripts for the force constants and sums", "known_error": "In our tests of r²SCAN on insulators without moments, the highest optical frequency at Γ, without any longitudinal shift, was typically 1.3% from the measured one (91 crystals) and the entropy at 298 K 1.2% (62), with nine in ten within about 6 and 4%, but one soft polar mode was 30% too low."}, "notes": ["The force constants are from frozen waves at 6 distinct wavevectors, on a superlattice that is at least 7 Å across.", "The LO–TO splitting is from Born charges and ε∞ found by perturbation theory with r²SCAN.", "The optical frequencies at Γ are without the shift of the longitudinal modes.", "The sums over the modes are given whether or not the crystal survives to each temperature, and leave out anharmonicity and thermal expansion.", "An instability between the calculated wavevectors could be missed, as could a weak one to a uniform strain.", "The Debye temperature is that of a Debye spectrum with the same mean frequency, and can lie far from the usual one, which rests on the sound waves.", "The dispersion's lines are in the reciprocal axes of the conventional cell, and run from Γ up to the wave that doubles the primitive cell. A point with * is interpolated, which is least sure for the lowest branches, and can make a real mode imaginary. At ζ = 0 the longitudinal modes have their shift for that direction. On a superlattice under 10 Å across, a low mode with * can be off by half or more, as one was in our test of HfVGe.", "Wavevectors q are in the reciprocal axes of the conventional cell.", "The remaining notes are on the crystal's structure and ground state.", "The gap in r²SCAN+rVV10 is typically 20 to 30% too narrow, by our tests."], "caution": "Some of these results are doubtful; see the notes after them.", "values": {"has_imaginary_modes": false, "highest_frequency_cm-1": 467, "optical_frequencies_at_gamma_cm-1": [35, 44, 47, 64, 77, 85, 91, 104, 112, 114, 116, 174, 178, 196, 197, 202, 230, 232, 240, 252, 256, 348, 350, 416, 444, 459, 463], "highest_longitudinal_frequency_at_gamma_cm-1": 467, "frequencies_at_zone_boundary_cm-1": {"q = (0, 0, 1/2)": [15, 25, 29, 31, 36, 48, 66, 79, 90, 93, 97, 108, 110, 114, 174, 179, 198, 198, 201, 230, 233, 241, 252, 256, 348, 349, 416, 454, 460, 463], "q = (1, 0, 0)": [16, 21, 33, 44, 45, 51, 59, 80, 82, 96, 103, 109, 112, 120, 174, 179, 195, 197, 200, 228, 231, 240, 251, 256, 348, 350, 417, 452, 454, 467], "q = (1, 0, 1/2)": [21, 23, 36, 44, 46, 46, 63, 85, 85, 90, 98, 105, 113, 119, 173, 179, 197, 197, 200, 228, 232, 240, 252, 256, 348, 350, 416, 450, 457, 463], "q = (1/2, 1/2, 0)": [57, 71, 72, 85, 86, 93, 98, 119, 122, 131, 133, 136, 149, 160, 164, 167, 208, 213, 214, 223, 235, 238, 240, 242, 370, 379, 413, 418, 422, 443], "q = (1/2, 1/2, 1/2)": [57, 60, 81, 86, 90, 92, 101, 120, 122, 131, 133, 134, 148, 159, 164, 168, 208, 213, 216, 224, 235, 239, 240, 242, 371, 378, 415, 417, 421, 441]}, "dispersion_cm-1": {"(ζ, 0, 0)": {"ζ = 0": [0, 0, 0, 35, 44, 47, 64, 77, 85, 91, 104, 112, 114, 116, 174, 178, 196, 197, 202, 230, 232, 241, 252, 256, 348, 350, 416, 445, 463, 467], "ζ = 1/2*": [11, 14, 26, 37, 46, 47, 61, 79, 82, 94, 104, 110, 113, 118, 174, 179, 196, 197, 201, 229, 231, 240, 252, 256, 348, 350, 416, 447, 460, 467], "ζ = 1": [16, 21, 33, 44, 45, 51, 59, 80, 82, 96, 103, 109, 112, 120, 174, 179, 195, 197, 200, 228, 231, 240, 251, 256, 348, 350, 417, 452, 454, 467]}, "(0, ζ, 0)": {"ζ = 0": [0, 0, 0, 35, 44, 47, 64, 77, 85, 91, 104, 112, 114, 116, 174, 178, 196, 197, 202, 230, 232, 240, 252, 258, 350, 370, 416, 444, 459, 463], "ζ = 1/2*": [57, 71, 72, 85, 87, 93, 98, 119, 122, 131, 133, 136, 149, 160, 164, 167, 209, 213, 215, 223, 235, 238, 240, 242, 370, 379, 413, 420, 421, 443], "ζ = 1": [16, 21, 33, 44, 45, 51, 59, 80, 82, 96, 103, 109, 112, 120, 174, 179, 195, 197, 200, 228, 231, 240, 251, 256, 348, 350, 417, 452, 454, 467]}, "(0, 0, ζ)": {"ζ = 0": [0, 0, 0, 35, 44, 47, 64, 77, 85, 91, 104, 112, 114, 116, 174, 178, 196, 197, 202, 230, 232, 241, 252, 256, 348, 350, 416, 457, 461, 463], "ζ = 1/4*": [8, 17, 19, 36, 38, 47, 65, 82, 83, 92, 101, 110, 112, 115, 174, 179, 197, 198, 201, 230, 233, 241, 252, 256, 348, 349, 416, 456, 460, 463], "ζ = 1/2": [15, 25, 29, 31, 36, 48, 66, 79, 90, 93, 97, 108, 110, 114, 174, 179, 198, 198, 201, 230, 233, 241, 252, 256, 348, 349, 416, 454, 460, 463]}}, "density_of_states": {"bin_width_cm-1": 25, "percent_of_modes": [1, 5, 9, 15, 9, 6, 6, 9, 7, 10, 4, 0, 0, 0, 2, 4, 6, 5, 2]}, "mean_frequency_cm-1": 197, "mean_frequency_by_element_cm-1": {"Pd": 148, "Si": 358, "Se": 159}, "debye_temperature_of_the_mean_frequency_K": 377, "widest_gap_cm-1": 88, "branch_groups": [{"branches": 16, "range_cm-1": [0, 179], "kinetic_energy_percent": {"Se": 71, "Pd": 22}}, {"branches": 8, "range_cm-1": [187, 259], "kinetic_energy_percent": {"Se": 70, "Pd": 30}}, {"branches": 6, "range_cm-1": [347, 467], "kinetic_energy_percent": {"Si": 83, "Se": 17}}], "zero_point_energy_meV_per_atom": 36.6, "vibrational_free_energy_meV_per_atom": {"50 K": 36, "100 K": 31, "200 K": 12, "298 K": -17, "600 K": -149, "1000 K": -383}, "vibrational_entropy_J_per_K_mol_atoms": {"50 K": 4.6, "100 K": 12.1, "200 K": 24.4, "298 K": 33.1, "600 K": 49.6, "1000 K": 62.1}, "isochoric_heat_capacity_J_per_K_mol_atoms": {"50 K": 7.6, "100 K": 14.5, "200 K": 20.5, "298 K": 22.7, "600 K": 24.3, "1000 K": 24.7}, "isochoric_specific_heat_at_298_K_J_per_g_K": 0.305, "mean_on_site_force_constant_N_per_m": {"Pd": 176, "Si": 237, "Se": 154}, "rms_displacement_along_one_axis_at_298_K_Å": {"Pd": 0.112, "Si": 0.115, "Se": 0.119}, "rms_displacement_along_one_axis_at_0_K_Å": {"Pd": 0.04, "Si": 0.05, "Se": 0.044}, "rms_displacement_by_axis_at_298_K_Å": {"Pd": {"a": 0.138, "b": 0.087, "c": 0.113}, "Si": {"a": 0.142, "b": 0.089, "c": 0.116}, "Se": {"a": 0.15, "b": 0.092, "c": 0.118}}}, "structure": {"cell": {"a": 14.609, "b": 3.579, "c": 9.484, "beta": 105.62}, "sites": [["Pd", "4i", 0.1099, 0, 0.4716], ["Si", "4i", 0.4145, 0, 0.1965], ["Se", "4i", 0.1286, 0, 0.9604], ["Se", "4i", 0.3211, 0, 0.3549], ["Se", "4i", 0.4241, 0, 0.7116]], "relaxed_in": "r²SCAN+rVV10", "starting_structure": "a calculated one, made by putting other elements into a structure from the Materials Project or the Crystallography Open Database and relaxing it with the learned potential PET-OMat"}, "ground_state": {"method": "r²SCAN+rVV10", "program": "dft", "energy_above_hull_meV_per_atom": 0, "magnetic_order": "none"}, "notes_on_the_results": {"notes": ["The zone's boundary is listed only where a wave doubles the cell. The softest mode there has 85% of its kinetic energy on Se, and moves the atoms mostly along a. Se moves furthest.", "The displacements are rough, since they rest on long waves that slide layers, chains or molecules past one another."]}, "run_times": {"this_property": ["r²SCAN+rVV10 single point (10 atoms, 120 k-points): 36 s on 4 vCPUs (AMD EPYC).", "r²SCAN+rVV10 single point, 82 runs: from 8 s (10 atoms, 120 k-points) to 34 s (20 atoms, 60 k-points) on 16 vCPUs (AMD EPYC), summing to 33 min.", "r²SCAN DFPT permittivity and Born charges with their ground state (10 atoms, 120 k-points, further k-points of its own for the field's response): 46 s on 16 vCPUs (AMD EPYC).", "phonopy, phonon spectrum and thermal properties from given force constants (10 atoms): 3 s on 4 vCPUs (AMD EPYC).", "phonopy, phonon density of states from given force constants (10 atoms): 2 s on 4 vCPUs (AMD EPYC).", "phonopy, phonon dispersion from given force constants (10 atoms): 1 s on 4 vCPUs (AMD EPYC).", "Together these used 9.0 vCPU-hours."]}}